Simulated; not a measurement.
{"molecule": "TiClBr", "what": "The cross section and rate for the ionisation of bromochlorotitanium by electrons, with its polarisability, in the gas", "formula": "BrClTi", "about": "Each species is calculated as one molecule in vacuum, in its lowest form found. Molecules are chosen to fill series, and some have never been made.", "series": ["The ions of MClBr, in the gas", "The ions of TiBrX, in the gas", "The ions of TiClX, in the gas", "The ions of TiClₙBr, in the gas", "The ions of TiCl₂₋ₙBrₙ, in the gas", "The ions of TiClBrₙ, in the gas"], "method": {"structure": "The lowest form found of the neutral, a triplet, from starts that the learned potential OrbMol-v2 proposed. It was relaxed in ωB97X-D3(BJ), in PySCF.", "cross_section": "The binary-encounter-Bethe (BEB) model of Kim and Rudd (Phys. Rev. A 50, 3954), a formula with no fitted constant, on the binding and kinetic energies of Hartree–Fock orbitals from PySCF 2.15.1. Those are in def2-TZVP. The level with the largest share (94%) of the orbital that ωB97X-D3(BJ)'s ion lacks is moved to ωB97M-V's vertical ionisation energy, as is any that lies above that, and the others keep Hartree–Fock's energies, which are often too deep. The rates depend strongly on those levels, so they're rougher than the peak. It's the total over all the ions that a collision gives, but leaves out excitation followed by autoionisation. Orbitals of like energies are listed together. Atoms beyond Ne have that basis uncontracted, and SBKJC core potentials, after Huo and Kim (Chem. Phys. Lett. 319, 576). Ionisation from those cores is left out.", "on_G₀W₀'s_levels": "The same sum, on ωB97X-D3(BJ)'s orbitals in that basis, with their binding energies from PySCF's G₀W₀ (density-fitted, by analytic continuation), and with no level moved. Each estimates a band of the photoelectron spectrum, without spin–orbit coupling, though beyond about 20 eV a real band often breaks up into satellites. Levels that DFT puts deeper than 40 eV only keep DFT's energies, and are marked so. A level's make-up is Löwdin's, in the free atoms' orbitals. Each spin has levels of its own, which only roughly stand for the ion's multiplets.", "dipole_and_polarisability": "ωB97M-V without its VV10 term, in PySCF, with all electrons in x2c-TZVPPall and diffuse functions. The polarisability is the electronic part alone, from the dipole in small static fields."}, "checks_against_measurements": ["On 1 measured peak cross section of a transition metal's compound, BEB on Hartree–Fock's levels is off by 0.30 Å² (2.0%), but that is too few to judge. BEB on G₀W₀'s levels is off by 9.7%.", "The rates, and the cross sections away from the peak, aren't checked.", "On 23 measured first photoelectron bands of transition metals' compounds (mostly closed shells), G₀W₀ is off by a mean of 0.25 eV (2.6%) and at most 0.7 eV, which passes the limit of 5% that was set beforehand. Their deeper levels aren't checked.", "On 16 measured polarisabilities (of hydrides, halides, three metallocenes and OsO4), ωB97M-V is off by a mean of 0.31 Å³ (3.6%), which passes the limit of 6% that was set beforehand, as do its trends. It had no case like this one, so this counts as unchecked."], "vertical_ionisation_energy_eV": {"ωB97M-V": 8.44, "PBE0-D3(BJ)": 8.34, "r²SCAN-D4": 8.21, "B2GP-PLYP-D3(BJ)": 8.35, "CCSD(T)": 8.4}, "Hartree–Fock_orbitals_[binding_eV,kinetic_eV,electrons]": [[10.3, 59.2, 1, "moved to the ionisation energy"], [11.4, 17.3, 4], [12.1, 21.8, 1], [12.1, 24.4, 1], [12.5, 22.3, 4], [13.2, 105.5, 1], [13.7, 24.4, 1], [14.4, 41.9, 1], [27.3, 14.1, 2], [28.7, 15.5, 2], [48.4, 65.0, 3], [52.4, 65.2, 3], [78.8, 36.8, 1], [82.1, 36.9, 1]], "BEB_cross_section_Å²": {"10 eV": 0.102, "12 eV": 0.401, "15 eV": 2.21, "20 eV": 5.03, "30 eV": 8.22, "50 eV": 10.4, "70 eV": 10.7, "100 eV": 10.2, "200 eV": 7.87, "500 eV": 4.55, "1000 eV": 2.74}, "its_peak": {"eV": 66, "Å²": 10.7}, "BEB_rate_coefficient_for_Maxwellian_electrons_m³_per_s": {"kT = 2 eV": {"value": 3.4e-16, "with_the_methods'_highest_and_lowest_ionisation_energies": [3.4e-16, 3.5e-16]}, "kT = 3 eV": {"value": 2.8e-15, "with_the_methods'_highest_and_lowest_ionisation_energies": [2.8e-15, 2.8e-15]}, "kT = 5 eV": {"value": 1.7e-14, "with_the_methods'_highest_and_lowest_ionisation_energies": [1.7e-14, 1.8e-14]}, "kT = 10 eV": {"value": 8.4e-14, "with_the_methods'_highest_and_lowest_ionisation_energies": [8.4e-14, 8.5e-14]}}, "on_G₀W₀'s_levels": {"G₀W₀_levels_[binding_eV,kinetic_eV,electrons,make-up]": [[8.6, 65.5, 1, "56% Ti 3d, 32% Ti 4s"], [9.8, 105.3, 1, "94% Ti 3d"], [11.0, 18.2, 4, "91% Br 4p"], [11.6, 23.0, 2, "68% Br 4p, 30% Cl 3p"], [12.0, 23.5, 4, "89% Cl 3p"], [13.1, 25.8, 1, "63% Cl 3p, 20% Br 4p"], [13.3, 34.6, 1, "54% Cl 3p, 20% Br 4p"], [23.4, 14.5, 2, "89% Br 4s"], [24.3, 15.5, 2, "86% Cl 3s"], [43.6, 64.7, 3, "99% Ti 3p", "DFT's"], [45.5, 65.0, 3, "99% Ti 3p", "DFT's"], [69.0, 36.6, 1, "99% Ti 3s", "DFT's"], [70.7, 36.8, 1, "99% Ti 3s", "DFT's"]], "BEB_cross_section_Å²": {"10 eV": 0.0895, "12 eV": 0.589, "15 eV": 2.73, "20 eV": 5.7, "30 eV": 9.16, "50 eV": 11.5, "70 eV": 11.7, "100 eV": 11.1, "200 eV": 8.58, "500 eV": 4.94, "1000 eV": 2.98}, "its_peak": {"eV": 64, "Å²": 11.8}, "BEB_rate_coefficient_for_Maxwellian_electrons_m³_per_s": {"kT = 2 eV": 4.1e-16, "kT = 3 eV": 3.3e-15, "kT = 5 eV": 2e-14, "kT = 10 eV": 9.5e-14}, "agreement": "Its first level, at 8.55 eV, is 1% above ωB97M-V's vertical ionisation energy. Its peak is 10% above that on Hartree–Fock's levels, and its rate at kT = 3 eV is 20% above theirs."}, "in_ωB97M-V": {"dipole_moment_D": 0.04, "mean_polarisability_Å³": 10.8}, "atoms_in_ωB97X-D3(BJ)_Å": "Ti 0.000 0.000 0.000; Cl -1.291 -1.767 -0.510; Br 1.385 1.873 0.551", "run_times": ["ωB97X-D3(BJ) relaxations of a neutral species, with its vibrations, and its single points in four functionals and with spin–orbit coupling, and its ions at that structure, its Hartree–Fock orbitals and its dipole in small fields, in PySCF (3 atoms): 547 s on 4 vCPUs (AMD EPYC).", "ωB97X-D3(BJ) single points of a neutral and its cation, with the neutral's Hartree–Fock orbitals and G0W0 levels, in PySCF (3 atoms): 56 s on 4 vCPUs (Intel Xeon)."]}